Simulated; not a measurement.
{"formula": "ScInSe3", "space_group": "Cmc2_1", "property": "Pockels effect", "method": {"name": "r²SCAN perturbation theory for χ⁽²⁾, the Raman tensors and the Born charges, and r²SCAN+rVV10 finite displacements for the vibrations at Γ, in a clamped cell at 0 K and at low optical frequency", "program": "The DFT code, with our own scripts for combining those by Veithen, Gonze and Ghosez's formula", "known_error": "In our tests on three crystals whose gaps in r²SCAN are under 1.5 eV, CdSe's r was 0.9 times the measured one, GaAs's 1.4 times, and CuCl's had the wrong sign."}, "notes": ["r is in Voigt's notation, with x, y and z along a, b and c. Symmetry gives the entries that aren't listed, and all change sign in the inverted crystal.", "Each largest value is over all polarisations of the light and directions of the field. The field's sense, which isn't given, is the one that makes r positive, and its parts' signs follow that.", "A field E changes the refractive index n by −n³rE/2."], "caution": "The crystal's structure or ground state is in some doubt; see the notes after the results.", "values": {"largest_r_pm_per_V": 2.02, "largest_n3r_pm_per_V": 57.1, "largest_n3r_over_the_permittivity_along_the_field_pm_per_V": 2.88, "of_the_largest_r": {"light_polarised": "along a", "field": "along c", "electrons_part_pm_per_V": 0.92, "ions_part_pm_per_V": 1.11, "clamped_permittivity_along_the_field": 20.2, "vibrations_that_give_most": [{"frequency_cm-1": 196, "part_pm_per_V": -1.3, "kinetic_energy": "52% on Se, 30% on In and 18% on Sc"}, {"frequency_cm-1": 191, "part_pm_per_V": 1.12, "kinetic_energy": "79% on Se and 13% on In"}, {"frequency_cm-1": 74, "part_pm_per_V": 0.87, "kinetic_energy": "69% on Se and 25% on In"}]}, "of_the_largest_n3r_over_the_permittivity": {"light_polarised": "along a", "field": "at θ = 34° from z and φ = −90° from x", "refractive_index": 3.046, "r_pm_per_V": 1.68, "electrons_part_pm_per_V": 0.76, "ions_part_pm_per_V": 0.92, "clamped_permittivity_along_the_field": 16.5, "vibrations_that_give_most": [{"frequency_cm-1": 196, "part_pm_per_V": -1.08, "kinetic_energy": "52% on Se, 30% on In and 18% on Sc"}, {"frequency_cm-1": 191, "part_pm_per_V": 0.93, "kinetic_energy": "79% on Se and 13% on In"}]}, "r_pm_per_V": {"r13": 2.02, "r23": 1.62, "r33": 1.62, "r42": 0.47, "r51": 0.12}, "electrons_parts_pm_per_V": {"r13": 0.92, "r23": 0.02, "r33": -0.62, "r42": 0.01, "r51": 0.95}, "ions_parts_pm_per_V": {"r13": 1.11, "r23": 1.61, "r33": 2.24, "r42": 0.45, "r51": -0.83}, "refractive_indices_for_light_polarised": {"along a": 3.046, "along b": 2.472, "along c": 2.994}}, "structure": {"cell": {"a": 3.884, "b": 19.191, "c": 6.852}, "sites": [["Sc", "4a", 0, 0.1662, 0], ["In", "4a", 0, 0.3608, 0.0144], ["Se", "4a", 0, 0.0838, 0.3145], ["Se", "4a", 0, 0.2454, 0.6566], ["Se", "4a", 0, 0.4135, 0.3617]], "relaxed_in": "r²SCAN+rVV10", "starting_structure": "a calculated one from the Alexandria database"}, "ground_state": {"method": "r²SCAN+rVV10", "program": "dft", "energy_above_hull_meV_per_atom": 62, "magnetic_order": "none"}, "notes_on_the_results": {"notes": ["The electrons' response keeps r²SCAN's own gap, which is about 0.9 eV on its k-mesh, though a mesh can miss the band edges. The cell is clamped, as above its acoustic resonances, so the part that a piezoelectric strain adds is left out.", "The product n³r is largest for about the same light and field as r.", "The remaining notes are on the crystal's structure and ground state.", "In a separate calculation of its elastic constants at 0 K, a strain lowered the structure's energy, so it came out mechanically unstable. These values are for it undistorted.", "At its size, the gap in r²SCAN+rVV10 is typically 20 to 40% too narrow, by our tests, and can be under half the real one."]}, "run_times": {"this_property": ["r²SCAN DFPT Raman tensors and χ⁽²⁾ with their ground state (10 atoms, 36 k-points, 288-point k-mesh for the density and further k-points of its own for the field's response): 5.5 min on 16 vCPUs (AMD EPYC).", "r²SCAN+rVV10 finite-difference Γ-point phonons with their ground state (10 atoms, 135 k-points): 1.9 min on 16 vCPUs (AMD EPYC).", "r²SCAN DFPT permittivity and Born charges with their ground state (10 atoms, 135 k-points, further k-points of its own for the field's response): 49 s on 16 vCPUs (Intel Xeon).", "Together these used 2.2 vCPU-hours."]}}